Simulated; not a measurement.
{"step": "(CH3)2NNH2* → CH3N(CH2)NH2* + H*", "covered_by": "Br*, 6 in the cell, or 5.3 a nm²", "face": "Mo(110)", "about": "Part of a network of reactions for the thermal atomic layer deposition of Mo on itself. The slab was cut from the crystal at rev-vdW-DF2's lattice (a = 3.149 Å), and is 6.7 Å thick, with its lowest 50% of atoms held. In rev-vdW-DF2's tests of this slab with Cl, CO and an adatom, a finer k-mesh than the energies' moved an energy of adsorption by up to 0.03 eV (1.5%), a wider cell (where the site was the same) by 0.02 eV (0.8%), and more held layers by 0.02 eV (0.9%), where the percentages are of those energies' mean size. ", "method": "Plane-wave PAW DFT in our DFT code. rev-vdW-DF2 made the structures and vibrations, from starts that learned potentials proposed, and r²SCAN+rVV10, optB88-vdW and RPBE are single points on those structures. optB88-vdW is close kin to rev-vdW-DF2, so their agreement shows little. RPBE has no dispersion, so it binds large fragments too weakly, to the slab and to each other. A star marks what is adsorbed. Energies are electronic, with no zero-point energy unless they say so. PET-MAD ran with D3 dispersion. The slab is Mo64, with its lowest 32 atoms held, in a cell of 1.12 nm² by 25 Å, with a dipole correction. Its k-mesh is 2×2 shifted for structures and 3×3 for energies, which are extrapolated from a Gaussian smearing of 0.2 eV. Each energy had a search for lower electronic states. rev-vdW-DF2's also tested for a magnet, and the other methods have spin only where it found one. In a bond or a structure the slab's atoms are marked (s) and the layer's (l), and z is from the slab's highest atom under the layer alone. Atoms count as bonded within 1.22 times the sum of their covalent radii plus 0.1 Å, and hollows of different stacking aren't told apart. Wavenumbers are with the slab held still, so by the reduced mass the stretch of a bond to one of its atoms is too low, by up to about half where that atom is much the lighter. The layer is held still too, so the stretch of a heavy atom's bond to one of its light atoms can be several times too low. The layer's copies are spectators, and whatever the equation names is added to them. Every structure has that same count, which stay whole on the slab but are arranged anew, and its energy is taken against the layer alone, as its own search arranged it, which needn't be the lowest way. What is added can squeeze the spectators into the rest of a small cell, which can cost more than on a wide face at this coverage. Only a metal atom that is added, bare or in a complex, may bond to spectators, and not if one of its ligands is their like. Any other bond to one counts as another species, and so as another step. Whether such a layer would form, or last at a process's temperature, isn't tested here. Each reactant and product is at its lowest found, in a cell of its own with the whole layer.", "the_layer_alone_in_rev-vdW-DF2": {"copies_by_their_bonds": {"Br to 3 Mo": 6}}, "search": "The learned potential PET-MAD began 18 scans and 40 guesses with the bonds half made, tried tops in 64 further arrangements of the spectators, and refined the lowest. DFT tried 3 of its lowest paths, and a lower one may exist. Moves between sites, of the spectators too, are taken to be faster than the step.", "known_errors": ["Against 15 barriers of small molecules on Ru, Rh, Ir and NiAl, derived from measurements (three are those of functionals that match molecular beams, one of them RPBE), the mean absolute error was 0.41 eV (46% of the mean size) in rev-vdW-DF2, 0.50 (55%) in r²SCAN+rVV10, 0.35 (39%) in optB88-vdW and 0.16 (18%) in RPBE. On average rev-vdW-DF2 put the 7 from the gas 0.56 eV (77%) too low, the 5 splittings on the surface 0.29 eV (31%) too low and the 3 recombinations 0.28 eV (22%) too high. In rev-vdW-DF2, 29 differences between them of over 0.2 eV (0.87 on average) were 58% off, and 86% had the right sign. So rev-vdW-DF2 missed our pass mark (0.2 eV and 25%, with differences under 50% off and 85% right in sign). RPBE met it. Trends between faces are barely tested. No measured case had a halogen, a precursor or a large ligand, or was on Mo or a silicide.", "That check is of clean faces. Among spectators only two values were checked, water's binding among O on Ru and CO's barrier to burning among O on Rh (with 0.44 of a layer, against the measured 0.5), and the mean absolute error was 0.18 eV (20% of the mean size) in rev-vdW-DF2, 0.33 (37%) in r²SCAN+rVV10, 0.18 (21%) in optB88-vdW and 0.27 (30%) in RPBE. These are too few for a pass.", "A lower arrangement may exist. A fragment that is no step's reactant has seldom had such a start.", "Of 161 random states and tops on covered faces, a search twice as long from another seed found one lower by over 0.1 eV for 29 (18%), by 1.12 eV at most, and only a higher one for 25. It found one for 1 of the 2 that had none.", "In 14 random cases with no spin in the narrower cells, VASP's r²SCAN+rVV10 gave the saddles' heights over their two ends within 0.008 eV of this program's on average (1.0% of their mean size), and 0.04 eV at worst."], "outcome": "The top is a saddle that was converged on DFT's forces, with a negative curvature along its mode. DFT relaxations from its two sides gave the structures before and after it. Those could stop at 0.05 eV/Å, so either may be a shelf and no true minimum.", "top_above_the_reactants_eV": {"covered": {"rev-vdW-DF2": 0.51, "r²SCAN+rVV10": 0.52, "optB88-vdW": 0.62, "RPBE": 0.66, "range": "0.15 eV, 26% of their mean size (0.11 eV without RPBE)"}, "clean": {"rev-vdW-DF2": 0.5, "r²SCAN+rVV10": 0.52, "optB88-vdW": 0.58, "RPBE": 0.63}}, "top_above_the_free_molecule_eV": {"covered": {"rev-vdW-DF2": -0.59, "r²SCAN+rVV10": -0.71, "optB88-vdW": -0.59, "RPBE": 0.99, "range": "1.70 eV, 236% of their mean size (0.12 eV without RPBE)", "signs": "differ, but only by RPBE's"}, "clean": {"rev-vdW-DF2": -1.28, "r²SCAN+rVV10": -1.46, "optB88-vdW": -1.22, "RPBE": 0.02}}, "rise_of_the_top_from_the_clean_face_eV": {"rev-vdW-DF2": 0.69, "r²SCAN+rVV10": 0.74, "optB88-vdW": 0.63, "RPBE": 0.97, "range": "0.34 eV, 45% of their mean size (0.11 eV without RPBE)", "signs": "agree"}, "rates": {"about": "By transition-state theory, at kT/h over the highest in free energy of the top and the two sides, with no tunnelling, diffusion or count of equivalent paths. Where two fragments meet, a constant is per site, and is to be multiplied by both coverages. The adsorbate's atoms vibrate harmonically on a rigid slab, with imaginary modes and those under 50 cm⁻¹ raised to that, which understates the entropy of what is loosely bound. They leave out the layer's own vibrations and the entropy of its arrangements. The products apart have no energy here, so no rise to them is counted.", "°C": [200, 300, 400], "forward": {"rev-vdW-DF2_zero_point_change_to_the_top_eV": -0.16, "rev-vdW-DF2_prefactor_over_the_top_at_300_°C_per_s": "3.1e+12", "log10_rate_constant_per_s": {"rev-vdW-DF2": [8.7, 9.4, 9.9], "r²SCAN+rVV10": [8.6, 9.3, 9.8], "optB88-vdW": [7.6, 8.5, 9.1], "RPBE": [7.1, 8.1, 8.8], "range": [1.6, 1.3, 1.1], "range_without_RPBE": [1.1, 0.9, 0.8]}}, "from_the_gas": {"about": "Of an ideal gas that is trapped at every collision, and then either leaves or takes this step, on 15 sites a nm². It assumes a free way to where the path begins, which may be a ready hole in the layer, so the real chance may be orders of magnitude lower.", "collisions_per_site_and_s_at_10_Pa": [10000.0, 9500.0, 8700.0], "log10_chance_per_collision_if_the_way_in_is_free": {"rev-vdW-DF2": [0.0, -0.3, -0.8], "r²SCAN+rVV10": [0.0, 0.0, -0.2], "optB88-vdW": [0.0, -0.3, -0.8], "RPBE": [-15.7, -13.9, -12.6], "range": [15.7, 13.9, 12.4], "range_without_RPBE": [0.0, 0.3, 0.6]}}}, "in_rev-vdW-DF2": {"apart": {"(CH3)2NNH2*": "N to 1 Mo (×2)", "H*": "H to 3 Mo"}, "along_the_path": {"before": {"eV_against_the_top_on_the_structures_mesh": -0.43, "parting_C6–H9_Å": 1.11, "bonded": "N to 1 Mo (×2)"}, "top": {"eV_against_the_top_on_the_structures_mesh": 0.0, "parting_C6–H9_Å": 1.44, "bonded": "N to 1 Mo (×2); C to 1 Mo; H to 1 Mo"}, "after": {"eV_against_the_top_on_the_structures_mesh": -0.7, "parting_C6–H9_Å": 2.24, "bonded": "N to 1 Mo (×2); C to 1 Mo; H to 3 Mo"}}, "at_the_top": {"bonds_to_the_slab_Å": {"N5–Mo(s)": [2.39], "C6–Mo(s)": [2.41], "H9–Mo(s)": [1.83], "N10–Mo(s)": [2.27]}, "own_bonds_Å": {"C1–N5": 1.48, "N5–C6": 1.47, "N5–N10": 1.47}, "bader_charge_e": -0.24, "bader_charges_e": {"C1": 0.27, "N5": -0.69, "C6": 0.07, "N10": -0.74}, "work_function_eV": {"the_layer_alone": 4.43, "with_it": 3.85}, "wavenumbers_cm-1": "1044i 121 148 175 200 260 297 326 458 476 509 600 655 766 787 930 999 1075 1090 1122 1151 1202 1293 1383 1400 1426 1435 1552 1702 2865 2909 2999 3010 3055 3196 3272", "to_the_nearest_spectators_Å": ["H11–Br(l) 2.48", "H3–Br(l) 2.72", "H9–Br(l) 3.04"], "structure_Å": "C1 0.00 0.00 3.36; H2 -0.05 1.09 3.26; H3 -1.02 -0.41 3.38; H4 0.53 -0.28 4.29; N5 0.70 -0.56 2.18; C6 0.82 -2.03 2.25; H7 -0.18 -2.46 2.39; H8 1.45 -2.34 3.11; H9 1.92 -2.28 1.35; N10 2.06 -0.02 2.11; H11 2.01 0.98 2.38; H12 2.67 -0.50 2.80; Mo(s) -0.09 -0.11 -0.02; Mo(s) 0.84 -2.72 -0.05; Mo(s) 2.67 -0.14 -0.07; Br(l) 1.48 3.40 2.34; Br(l) -3.01 -1.71 2.07; Br(l) 4.65 -3.37 2.12"}}, "notes": ["In RPBE the reactant lies above the free molecule at this structure, so barriers and rates from that state mean little there."], "doubts": ["The barrier to getting through the layer from the gas has no estimate here, and may be what limits this step."], "run_times": ["a search for a fragment's layers with the learned potential PET-MAD (78 atoms): 1,186 s on 16 vCPUs (AMD EPYC).", "anneals by molecular dynamics, and relaxations with a learned potential, and not DFT (70 atoms): 137 s on one shared H100.", "relaxations with a learned potential, and not DFT (70 atoms): 1 s on one shared H100.", "rev-vdW-DF2 relaxation of a slab in our DFT code, 4 runs (70 atoms): 35 to 64 s each on 16 vCPUs (AMD EPYC).", "rev-vdW-DF2 single point on a slab in our DFT code, with a search for lower electronic states, 4 runs (70 to 82 atoms): 18 to 619 s each on 16 vCPUs (AMD EPYC, Intel Xeon).", "a search for a fragment's poses with the learned potential PET-MAD (76 atoms): 251 s on 16 vCPUs (AMD EPYC).", "a search for a step's saddles with the learned potential PET-MAD, 2 runs (76 to 82 atoms): 519 to 943 s each on 16 vCPUs (AMD EPYC).", "a search for a fragment's poses among spectators with the learned potential PET-MAD (82 atoms): 302 s on 16 vCPUs (AMD EPYC).", "rev-vdW-DF2 search for a saddle and its ends in our DFT code, with the learned potential PET-MAD choosing the steps (82 atoms): 2,904 s on 16 vCPUs (Intel Xeon).", "r²SCAN+rVV10 single point on a slab in our DFT code, with a search for lower electronic states, 2 runs (70 to 82 atoms): 139 to 228 s each on 16 vCPUs (AMD EPYC, Intel Xeon).", "optB88-vdW single point on a slab in our DFT code, with a search for lower electronic states, 2 runs (70 to 82 atoms): 65 to 108 s each on 16 vCPUs (Intel Xeon).", "RPBE single point on a slab in our DFT code, with a search for lower electronic states, 2 runs (70 to 82 atoms): 48 to 95 s each on 16 vCPUs (Intel Xeon).", "rev-vdW-DF2 force constants of an adsorbate by finite differences in our DFT code, 2 runs (82 atoms): 819 to 1,154 s each on 16 vCPUs (AMD EPYC)."]}